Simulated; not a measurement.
{"formula": "Sr4GaON3", "space_group": "Pbca", "property": "band gap under pressure", "method": {"name": "r²SCAN, from cells of slightly less and more volume with the shape and atoms relaxed, at 0 K", "program": "dft", "known_error": "In our tests of r²SCAN on nine mostly stiff crystals without moments, the gap's dE/d ln V was on average 1.0 eV from the measured one and its dE/dP 7 meV per GPa, though a soft crystal's error per GPa can be many times that."}, "notes": ["The remaining notes are on the crystal's structure and ground state.", "The gap in r²SCAN is typically 20 to 30% too narrow, by our tests."], "structure": {"cell": {"a": 7.317, "b": 23.614, "c": 7.379}, "sites": [["Sr", "8c", 0.0439, 0.063, 0.1424], ["Sr", "8c", 0.0302, 0.7563, 0.7407], ["Sr", "8c", 0.1161, 0.5579, 0.8496], ["Sr", "8c", 0.2171, 0.1444, 0.5147], ["Ga", "8c", 0.2243, 0.1709, -0.0076], ["O", "8c", 0.254, 0.0259, 0.5263], ["N", "8c", 0.0702, 0.1253, 0.8468], ["N", "8c", 0.1225, 0.6277, 0.1491], ["N", "8c", 0.2217, 0.2497, 0.4987]], "relaxed_in": "r²SCAN", "starting_structure": "a measured one from the Crystallography Open Database"}, "values": {"gap_slope_with_pressure_meV_per_GPa": 50.4, "gap_slope_with_log_volume_eV": -3.51, "least_direct_gap_slope_with_log_volume_eV": -3.51, "hydrostatic_bulk_modulus_GPa": 69.6}, "ground_state": {"method": "r²SCAN", "program": "dft", "energy_above_hull_meV_per_atom": 65, "band_gap_eV": 1.7, "magnetic_order": "none"}, "notes_on_the_results": {"notes": ["With 2% less and more volume (steps of 0.02 in ln V), and the shape and atoms relaxed, the pressure changes by +1.51 and −1.28 GPa, which is a bulk modulus of 69.6 GPa. Each 1% of volume changes a by 0.44%, b by 0.28% and c by 0.28%.", "The r²SCAN gap changes by +67 meV when squeezed and by −73 meV when stretched, so dE/d ln V is −3.51 eV and dE/dP is 50.4 meV per GPa.", "The gap stays direct, so the least direct gap has nearly the same slope."]}, "run_times": {"this_property": ["r²SCAN relaxation in a fixed cell, 8 runs (72 atoms, 32 k-points): from 62 s (6 steps) to 1.8 min (3 steps) on 16 vCPUs, summing to 12 min.", "r²SCAN single point with band energies, 3 runs (72 atoms): from 21 s (9 k-points, bands at 16 k-points) to 2.9 min (12 k-points, bands at 32 k-points) on 16 vCPUs, summing to 4.7 min.", "Together these used 4.4 vCPU-hours."]}}